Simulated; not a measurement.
{"series": "Sn adatoms on TiN(111), with different endings", "what_changes": "the surface's ending", "about": "These values are gathered from the members' own records, and the series may have further members that aren't given here. A pair of members is compared in the methods that have both. The methods disagree on it if two put it in opposite orders, each by more than any stated margin, and it's otherwise too close to tell if one is within that margin. Signs are counted likewise. A percentage is null where the mean size is within the margin. Agreement between methods doesn't show that they're right.", "quantities": [{"quantity": "adsorption energy, in eV", "methods_and_checks": ["Plane-wave PAW in the DFT code. Sites and paths were searched on a learned potential that was corrected to each member's first method, and were converged in every semilocal one, while any hybrid's values are single points. An adsorption energy is from the clean slab and the free atom, and is negative where the atom binds. Against 26 measured adsorption energies of metal atoms, nearly all on metals, r²SCAN+rVV10's median error is 26% (0.53 eV; always guessing the measured median gives 15%), and it binds too strongly in 21. That misses our mark of 10%."], "members": [{"member": "TiN(111), with a full layer of F in the places of the next N", "note": "Its own record lists a doubt, and the adatom is only metastable on the surface. A rearranged structure has an adsorption energy of -1.04 eV in r²SCAN+rVV10.", "r²SCAN+rVV10": -0.691, "rev-vdW-DF2": -0.636, "RPBE": -0.126}, {"member": "TiN(111), with a full layer of NH in the places of the next N", "note": "Its own record lists a doubt. The search's lowest site opens no bond of the surface's caps. A separate start, with the atom inside one of the surface's bonds to H, ended with one N–H bond open, 0.51 eV higher in r²SCAN+rVV10. That is only a local minimum, and other such structures, which can be far lower, weren't sought.", "r²SCAN+rVV10": -2.464, "rev-vdW-DF2": -2.551, "RPBE": -1.713}, {"member": "TiN(111), with a full layer of O in the places of the next N", "r²SCAN+rVV10": -2.983, "rev-vdW-DF2": -3.133, "RPBE": -2.364}, {"member": "bare TiN(111), ending in Ti", "note": "Its own record lists a doubt.", "rev-vdW-DF2": -4.423, "r²SCAN+rVV10": -4.528, "RPBE": -3.836}], "agreement": {"margin": 0.02, "all methods": {"on_each_member's_sign": {"agree": 4, "disagree": 0}, "on_each_pair's_order": {"agree": 6, "disagree": 0}}, "rev-vdW-DF2 against r²SCAN+rVV10": {"on_each_member's_sign": {"agree": 4, "disagree": 0}, "on_each_pair's_order": {"agree": 6, "disagree": 0}, "mean_difference": -0.0193, "mean_absolute_difference_as_percent_of_the_mean_size": 3.7, "mean_absolute_difference_in_changes_between_members_as_percent_of_their_mean_size": 7.5}, "RPBE against r²SCAN+rVV10": {"on_each_member's_sign": {"agree": 4, "disagree": 0}, "on_each_pair's_order": {"agree": 6, "disagree": 0}, "mean_difference": 0.657, "mean_absolute_difference_as_percent_of_the_mean_size": 24.6, "mean_absolute_difference_in_changes_between_members_as_percent_of_their_mean_size": 5.2}}}, {"quantity": "barrier for hopping, in the easiest direction, in eV", "methods_and_checks": ["Plane-wave PAW in the DFT code. Sites and paths were searched on a learned potential that was corrected to each member's first method, and were converged in every semilocal one, while any hybrid's values are single points. A barrier for hopping is the highest saddle on the lowest route that was found from the adatom's lowest site to a copy of it, less that site's energy. On flat faces, mostly of metals, r²SCAN+rVV10's barriers have a median error of 26% against 87 measurements, which misses our mark of 20%. Only 9 of them weren't on metals."], "members": [{"member": "TiN(111), with a full layer of NH in the places of the next N", "note": "Its own record lists a doubt. The search's lowest site opens no bond of the surface's caps. A separate start, with the atom inside one of the surface's bonds to H, ended with one N–H bond open, 0.51 eV higher in r²SCAN+rVV10. That is only a local minimum, and other such structures, which can be far lower, weren't sought.", "r²SCAN+rVV10": 0.585, "rev-vdW-DF2": 0.495, "RPBE": 0.478}, {"member": "TiN(111), with a full layer of O in the places of the next N", "r²SCAN+rVV10": 0.335, "rev-vdW-DF2": 0.279, "RPBE": 0.265}, {"member": "bare TiN(111), ending in Ti", "note": "Its own record lists a doubt.", "rev-vdW-DF2": 0.122, "r²SCAN+rVV10": 0.122, "RPBE": 0.104}], "agreement": {"margin": 0.02, "all methods": {"on_each_member's_sign": {"agree": 3, "disagree": 0}, "on_each_pair's_order": {"agree": 3, "disagree": 0}}, "rev-vdW-DF2 against r²SCAN+rVV10": {"on_each_member's_sign": {"agree": 3, "disagree": 0}, "on_each_pair's_order": {"agree": 3, "disagree": 0}, "mean_difference": -0.0487, "mean_absolute_difference_as_percent_of_the_mean_size": 14.0, "mean_absolute_difference_in_changes_between_members_as_percent_of_their_mean_size": 19.4}, "RPBE against r²SCAN+rVV10": {"on_each_member's_sign": {"agree": 3, "disagree": 0}, "on_each_pair's_order": {"agree": 3, "disagree": 0}, "mean_difference": -0.065, "mean_absolute_difference_as_percent_of_the_mean_size": 18.7, "mean_absolute_difference_in_changes_between_members_as_percent_of_their_mean_size": 19.2}}}]}